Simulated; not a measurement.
{"formula": "CaMg3GeN4", "space_group": "Cm", "property": "point defect", "of": {"defect": "Ca on Mg's site", "site": ["Mg", "2a", 0.7895, 0, 0.152]}, "method": {"name": "r²SCAN supercell at one k-point, searched from several starting structures in PBEsol, relaxed in VASP, given its energies by single points in our DFT code, corrected for its size, and set against HSE06's band edges", "program": "VASP 6.6.1 for the supercells' structures, with our DFT code for their energies, our DFT code for the band edges and the permittivity, and pydefect 0.10.1 for the correction", "known_error": "This sort of defect wasn't checked systematically, but donors' levels deeper than 0.1 eV were 0.4 eV from measured ones on average, and anion vacancies' 0.6 eV; formation energies were 0.5 eV off for Schottky and Frenkel pairs, nearly all in halides, and a like calculation of neutral oxygen vacancies was 0.8 eV off. All those tests but the oxygen vacancies' had VASP's energies for the supercells, and not our DFT code's. The cells weren't relaxed again in our DFT code, which would usually change the energies only slightly."}, "notes": ["An electron that might trap itself beside it wasn't sought. Only the nearest neighbours are listed, so longer bonds may be left out.", "The remaining notes are on the crystal's structure and ground state.", "The gap in r²SCAN is typically 20 to 30% too narrow, by our tests."], "caution": "Some of these results are doubtful; see the notes after them.", "values": {"host_band_gap_eV": 2.32, "stable_charges": [0], "transition_levels": [], "formation_energy_with_fermi_level_at_valence_band_top_eV": {"0": 0.67}, "formation_energy_with_fermi_level_in_mid_gap_eV": 0.67, "growth_for_these_energies": {"chemical_potentials_from_elements_at_0_K_eV": {"Ca": -1.6, "Mg": -1.26}, "in_equilibrium_with": ["the phases into which the crystal would decompose, in its place", "solid Mg₃N₂ from the Materials Project", "solid Ca₄GeN₄ from the Materials Project", "solid MgGeN₂ from the Materials Project", "solid Ca₃GeN₃ from OQMD"]}}, "structure": {"cell": {"a": 11.378, "b": 3.296, "c": 8.249, "beta": 131.99}, "sites": [["Ca", "2a", 0, 0, 0], ["Mg", "2a", 0.1413, 0, 0.7886], ["Mg", "2a", 0.3381, 0, 0.5367], ["Mg", "2a", 0.7895, 0, 0.152], ["Ge", "2a", 0.5856, 0, 0.3785], ["N", "2a", 0.1395, 0, 0.5378], ["N", "2a", 0.3815, 0, 0.1127], ["N", "2a", 0.5566, 0, 0.8377], ["N", "2a", 0.7257, 0, 0.333]], "relaxed_in": "r²SCAN", "starting_structure": "a calculated one, made by putting other elements into a structure from the Materials Project or the Crystallography Open Database and relaxing it with the learned potential PET-OMat"}, "ground_state": {"method": "r²SCAN", "program": "our DFT code", "energy_above_hull_meV_per_atom": 47, "magnetic_order": "none"}, "notes_on_the_results": {"notes": ["Charges from +2 to −2 were calculated, in a supercell of 72 atoms whose images lie 10.6 Å apart. There, at one mean-value k-point, away from Γ, VASP relaxed 17 defect structures with PBEsol, and then, with r²SCAN, the best at each charge that the defect held. A relaxation stops, often at its first step in the second functional, once it is predicted to gain under 4 meV more in the first or 8 meV in the second, and that gain is counted. One that runs out of steps may have up to 50 meV left. The size correction (after Kumagai and Oba) uses a static permittivity of 10.5 to 15.8 by axis. Of three sites it is on the one that is lowest at a charge of 0, by 0.12 and 0.17 eV in PBEsol. Its other charges were started only there, and on another site its levels may differ.", "Aligned by the mean electrostatic potential, HSE06's valence-band top lies 0.59 eV below r²SCAN's, and its conduction-band bottom 0.12 eV above r²SCAN's, whose gap is 1.62 eV with the supercell's settings. Unless it is said below, a deep level stays put while those edges move, so its depth changes by that edge's shift.", "The formation energies and levels are from single points in our DFT code with r²SCAN, at the same k-point, on the structures that VASP relaxed: the perfect cell's and the defect's at a charge of 0, and also as the trapped hole distorts it. The elements' energies are our DFT code's too, as the chemical potentials are. The structures, the spins, the orbitals that decide which states count and the relaxation that follows a capture are VASP's. So are r²SCAN's own gap and band edges above, and the energy by which the perfect crystal traps a carrier, which therefore compares only roughly with the energies here. Any other structure's energy is VASP's, plus the two codes' difference at the nearest of those charges.", "At a charge of 0, it has 5 N at 2.20 to 2.66 Å, where Mg had 4 N at 2.05 to 2.13 Å, and lies 0.3 Å off the site. At a charge of +1 the defect has the localised hole. 34% of its orbital is on one N, with 50% in all on three more N, up to 6.6 Å away. The first N's 3 bonds to Mg, of 2.02 to 2.08 Å, lengthen by between 0.02 and 0.05 Å, and its 3 bonds to Ca, of 2.39 to 2.47 Å, lengthen by 0.09 Å.", "By these energies the crystal can't form from N₂ at 1000 K and 1 bar (−1.03 eV for N), so, of the growths that its competing phases allow, the one that needs the least of that gas is taken, whether or not it is the best. These energies put the crystal 23 meV per atom above its competing phases of other formulas, which is within the functional's error, so it is taken as level with them, which narrows the chemical potentials' range or fixes them.", "The following capture's numbers are only for information, and aren't settled, since the energy of one of its two charges isn't. At a charge of +1 the defect can capture an electron from the conduction-band bottom, which frees 1.98 eV. The atoms then move, by 1.5 amu^½ Å in mass-weighted distance, and give 0.68 eV to phonons, so the emission peaks at 1.30 eV. Of that relaxation, 0.20 eV is the correction for the cell's size, mostly for the ions' polarisation beyond it. The motion and its forces are only those within the cell. By the forces that set off that motion, the phonons' mean energy is 54 meV, and so the Huang–Rhys factor is 12. That makes the band 0.45 eV wide at half its height in the cold, and 0.51 eV at 300 K. The two states' parabolas cross 0.63 eV up, which is the classical barrier to capture without light. Any error in HSE06's gap passes into these energies.", "A hole traps itself beside it by 0.33 eV, and in the perfect crystal by perhaps 0.24 eV, both by VASP, so the defect hardly binds it, and the energy and levels at a charge of +1 aren't counted.", "These numbers aren't settled, and are only for information. With the Fermi level at the valence-band top, the formation energy came out at 0.33 eV at a charge of +1. A localised carrier's energy is from an orbital of the distorted cell without it, and moves with its band edge from r²SCAN to HSE06. Counted from the valence-band top, the runs put the level (+1/0) at 0.34 eV.", "The remaining notes are on the crystal's structure and ground state.", "The crystal lies 47 meV per atom above another structure of this formula, one built by analogy with a form of CaMg₃SiN₄, in space group I4_1/a."]}, "run_times": {"this_property": ["Our DFT code, r²SCAN single point (9 atoms, 81 k-points): 13 s on 4 vCPUs (Intel Xeon).", "Our DFT code, HSE06 single point with band energies (9 atoms, 81 k-points, bands at 2 k-points): 62 s on 16 vCPUs (Intel Xeon).", "Our DFT code, r²SCAN single point with band energies (9 atoms, 192 k-points, bands at 4 k-points): 18 s on 4 vCPUs (Intel Xeon).", "Our DFT code, r²SCAN DFPT Γ-point phonons, permittivity and Born charges with their ground state (9 atoms, 144 k-points, further k-points of its own for the field's response): 4.3 min on 4 vCPUs (Intel Xeon Platinum 8259CL).", "pydefect, finite-size charge corrections, 18 runs: 2 to 3 s each on 4 vCPUs, summing to 39 s.", "Our DFT code, r²SCAN single point, 3 runs (72 atoms, 1 k-point): 23 to 28 s each on 4 vCPUs (Intel Xeon), summing to 74 s.", "Our DFT code, r²SCAN single point with band energies (9 atoms, 192 k-points, bands at 18 k-points): 16 s on 4 vCPUs (Intel Xeon).", "Its runs, timed or not, include those on the perfect crystal, and any on an element, but not those behind its hull of competing phases."]}}